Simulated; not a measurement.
{"formula": "GaAl3O6", "space_group": "R-3", "property": "point defect", "of": {"defect": "Mg on Ga's site"}, "method": {"name": "DD-RSH-CAM supercell at one k-point, with the atoms held where r²SCAN left them after a search in PBEsol, and corrected for its size", "program": "VASP 6.6.1, with our DFT code for the band gap and the permittivities, and pydefect 0.10.1 for the correction", "known_error": "Four deep acceptors' levels were 0.4 to 1.2 eV deeper than measured."}, "notes": ["Charges from +1 to −1 were calculated, in a supercell of 80 atoms whose images lie 9.6 Å apart. There, at one mean-value k-point, away from Γ, VASP relaxed six defect structures with PBEsol, and then, with r²SCAN, the best at each charge that the defect held. A relaxation stops, often at its first step in the second functional, once it is predicted to gain under 4 meV more in the first or 8 meV in the second, and that gain is counted. One that runs out of steps may have up to 50 meV left. The size correction (after Kumagai and Oba) uses a static permittivity of 10.0 to 12.8 by axis.", "Only the nearest neighbours are listed, so longer bonds may be left out.", "In our tests on nine oxides of Zn, Cd or main-group metals, DD-RSH-CAM's gap was always wider than the measured one, by 0.7 eV on average. So this gap may be too wide, and levels may lie nearer one edge or both than is given.", "The remaining notes are on the crystal's structure and ground state.", "The gap in r²SCAN is typically 20 to 30% too narrow, by our tests."], "structure": {"cell": {"a": 4.816, "c": 26.233}, "sites": [["Ga", "6c", 0, 0, 0.0722], ["Al", "6c", 0, 0, 0.1751], ["Al", "6c", 0, 0, 0.3246], ["Al", "6c", 0, 0, 0.4272], ["O", "18f", 0.0011, 0.3114, 0.1259], ["O", "18f", 0.0115, 0.7051, 0.3746]], "relaxed_in": "r²SCAN", "starting_structure": "an ordered model of a disordered alloy, made by putting other elements into a structure from the Materials Project or the Crystallography Open Database and relaxing it with the learned potential PET-OMat"}, "values": {"host_band_gap_eV": 8.72, "stable_charges": [0, -1], "further_charges_may_be_stable": true, "transition_levels": [{"charges": "0/-1", "above_valence_band_eV": 2.16, "below_conduction_band_eV": 6.56}]}, "ground_state": {"method": "r²SCAN", "program": "our DFT code", "energy_above_hull_meV_per_atom": 13, "magnetic_order": "none"}, "notes_on_the_results": {"notes": ["VASP then ran DD-RSH-CAM on three of the defect's structures and on the perfect cell, with the atoms held. Those are the states that were stable in r²SCAN or might become so, and the hybrid hasn't tested any other charge. The valence-band top is the perfect cell's highest level, moved by r²SCAN's step from its k-point to the true top, and the gap of 8.7 eV is DD-RSH-CAM's by our DFT code. DD-RSH-CAM's share of exact exchange falls from 100% at short range to 30% at long range, which is the inverse of the crystal's electronic permittivity, and is half way between at 0.3 Å.", "As the Fermi level rises through the gap, the defect's charge goes from 0 to −1. (0/−1) lies 2.16 eV above the valence-band top and 6.56 eV below the conduction-band bottom. No positive state was found to be stable in the gap (but no starting structure put a second hole into the first one's distortion).", "Counting from the valence-band top, the study from r²SCAN's energies, in HSE06's gap of 6.9 eV, has (0/−1) at 1.56 eV. That puts (0/−1) 5.32 eV below HSE06's conduction-band bottom. That study's energy at a charge of 0 isn't plain r²SCAN's, whose self-interaction tends to spread a carrier. The trapped hole's energy is taken from its orbital, as calculated in the same structure without that carrier.", "At a charge of −1, it has 6 O at 1.95 to 2.10 Å, where Ga had 6 O at 1.91 to 2.06 Å. At a charge of 0, with one unpaired electron and 81% of the atoms' spin on one O, it has 6 O at 1.91 to 2.31 Å, where Ga had 6 O at 1.91 to 2.06 Å.", "With self-interaction taken out, the study in r²SCAN traps a hole 1.56 eV from the valence-band top, at a charge of 0. Methods can differ by half an eV or more on such a carrier, even on one structure."]}, "run_times": {"this_property": ["Our DFT code, r²SCAN DFPT permittivity and Born charges with their ground state (20 atoms, 50 k-points, 50-point k-mesh for the density and further k-points of its own for the field's response): 8 s on 16 vCPUs (AMD EPYC).", "Our DFT code, RPA@r²SCAN dielectric matrix at one q-point with its ground state (20 atoms, 4 k-points, 733 empty bands, 150 eV screening cutoff): 6 s on 16 vCPUs (AMD EPYC).", "Our DFT code, DD-RSH-CAM single point (20 atoms, 32 k-points): 18 s on 16 vCPUs (AMD EPYC).", "Our DFT code, DD-RSH-CAM's screened stand-in single point with band energies (20 atoms, 32 k-points, bands at 1 k-point): 27 s on 16 vCPUs (AMD EPYC).", "Our DFT code, r²SCAN single point (20 atoms, 50 k-points): 4 s on 4 vCPUs (AMD EPYC 9R45).", "Our DFT code, HSE06 single point with band energies (20 atoms, 32 k-points, bands at 1 k-point): 32 s on 16 vCPUs (AMD EPYC).", "Our DFT code, r²SCAN single point with band energies (20 atoms, 108 k-points, bands at 4 k-points): 10 s on 4 vCPUs (AMD EPYC).", "Our DFT code, r²SCAN DFPT Γ-point phonons, permittivity and Born charges with their ground state (20 atoms, 50 k-points, 50-point k-mesh for the density and further k-points of its own for the field's response): 23 s on 16 vCPUs (AMD EPYC).", "pydefect, finite-size charge corrections, 14 runs: 2 to 3 s each on 4 vCPUs, summing to 31 s.", "Its runs, timed or not, include those on the perfect crystal, and the semilocal search for the defect's structures."]}}